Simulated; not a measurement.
{"step": "HCO* → CH* + O*", "face": "ε-TaN(10-11)", "about": "Part of a network of reactions for the thermal atomic layer deposition of TaN on itself. The slab was cut from the crystal at rev-vdW-DF2's lattice (a = 5.210, c = 2.913 Å), and is 9.2 Å thick, with its lowest 58% of atoms held and N outermost. In rev-vdW-DF2 it had the lowest surface energy of 12 endings with the film's own formula, of 4 low-index faces that aren't polar, each in its smallest cell. In rev-vdW-DF2's tests of this slab with Cl, CO and an adatom, a finer k-mesh than the energies' moved an energy of adsorption by up to 0.02 eV (0.7%), a wider cell (where the site was the same) by 0.006 eV (0.3%), and more held layers by 0.03 eV (1.1%), where the percentages are of those energies' mean size. Vibrations are taken on a rigid slab, so by the reduced mass the stretch of a bond to one of its N, other than H's, can be a quarter or more too low. The film is taken to be this form of the crystal, though it may grow in another, or be amorphous.", "method": "Plane-wave PAW DFT in our DFT code. rev-vdW-DF2 made the structures and vibrations, from starts that learned potentials proposed, and r²SCAN+rVV10, optB88-vdW and RPBE are single points on those structures. optB88-vdW is close kin to rev-vdW-DF2, so their agreement shows little, and RPBE has no dispersion, so it binds large fragments too weakly. A star marks what is adsorbed. Each fragment is alone in its cell on a clean face, where a film that grows is crowded and rough. Energies are electronic, with no zero-point energy unless they say so. The slab is Ta48N48, with its lowest 56 atoms held, in a cell of 1.12 nm² by 25 Å, with a dipole correction. Its k-mesh is 2×2 shifted for structures and 3×3 shifted for energies, which are extrapolated from a Gaussian smearing of 0.2 eV. Each energy had a search for lower electronic states. rev-vdW-DF2's also tested for a magnet, and the other methods have spin only where it found one. Wavenumbers are with the slab held still, so by the reduced mass the stretch of a bond to one of its atoms is too low, by up to about half where that atom is much the lighter. Reactants and products are each at their lowest found, and apart, from runs that aren't among those timed here. Atoms count as bonded within 1.22 times the sum of their covalent radii plus 0.1 Å, and hollows of different stacking aren't told apart.", "search": "The learned potential PET-MAD began 18 scans and 40 guesses with the bonds half made, and refined the lowest, which it also tried at 24 other places. Another learned potential climbed from 32 copies of the lowest tops. DFT tried 4 of the lowest paths, and a lower one may exist. Moves between sites and conformers are taken to be faster than the step. One calculator jumped between all these structures, which is the likely cause of any warning on its trajectory's energy.", "known_errors": ["Against 15 barriers of small molecules on Ru, Rh, Ir and NiAl, derived from measurements (three are those of functionals that match molecular beams, one of them RPBE), the mean absolute error was 0.41 eV (46% of the mean size) in rev-vdW-DF2, 0.50 (55%) in r²SCAN+rVV10, 0.35 (39%) in optB88-vdW and 0.16 (18%) in RPBE. On average rev-vdW-DF2 put the 7 from the gas 0.56 eV (77%) too low, the 5 splittings on the surface 0.29 eV (31%) too low and the 3 recombinations 0.28 eV (22%) too high. In rev-vdW-DF2, 29 differences between them of over 0.2 eV (0.87 on average) were 58% off, and 86% had the right sign. So rev-vdW-DF2 missed our pass mark (0.2 eV and 25%, with differences under 50% off and 85% right in sign). RPBE met it. Trends between faces are barely tested. No measured case had a halogen, a precursor or a large ligand, or was on Mo or a silicide.", "A random 162 steps were searched again on PET-MAD alone, about three times as hard and from another seed. In rev-vdW-DF2 its top was over 0.1 eV lower (about 14% of a typical barrier) in 24, and that much higher in 11. Only 10 of the lower ones were converged saddles that lead to the products, and those were at most 0.5 eV lower.", "As a test of the program alone, VASP made r²SCAN+rVV10 single points on the same structures for 1099 steps of smaller fragments without spin. Its barriers differed from our DFT code's by a mean 0.004 eV (0.6% of their mean size), and by at most 0.03."], "outcome": "The top is a saddle that was converged on DFT's forces, with a negative curvature along its mode. DFT relaxations from its two sides gave the structures before and after it. Those could stop at 0.05 eV/Å, so either may be a shelf and no true minimum.", "top_above_the_reactants_eV": {"rev-vdW-DF2": 1.16, "r²SCAN+rVV10": 1.26, "optB88-vdW": 1.14, "RPBE": 1.25, "range": "0.12 eV, 10% of their mean size (0.12 eV without RPBE)"}, "reaction_energy_eV": {"rev-vdW-DF2": -1.44, "r²SCAN+rVV10": -1.52, "optB88-vdW": -1.52, "RPBE": -1.53, "range": "0.09 eV, 6% of their mean size (0.08 eV without RPBE)", "signs": "agree"}, "rates": {"about": "By transition-state theory, at kT/h over the highest in free energy of the top and the two sides, with no tunnelling, diffusion or count of equivalent paths. Where two fragments meet, a constant is per site, and is to be multiplied by both coverages. The adsorbate's atoms vibrate harmonically on a rigid slab, with imaginary modes and those under 50 cm⁻¹ raised to that, which understates the entropy of what is loosely bound.", "°C": [200, 300, 400], "forward": {"rev-vdW-DF2_zero_point_change_to_the_top_eV": -0.08, "rev-vdW-DF2_prefactor_over_the_top_at_300_°C_per_s": "1.2e+13", "log10_rate_constant_per_s": {"rev-vdW-DF2": [1.5, 3.5, 5.0], "r²SCAN+rVV10": [0.4, 2.7, 4.3], "optB88-vdW": [1.8, 3.8, 5.2], "RPBE": [0.5, 2.8, 4.4], "range": [1.4, 1.1, 0.9], "range_without_RPBE": [1.4, 1.1, 0.9]}}, "backward": {"rev-vdW-DF2_zero_point_change_to_the_top_eV": -0.03, "rev-vdW-DF2_prefactor_over_the_top_at_300_°C_per_s": "9.1e+12", "log10_rate_constant_per_s": {"rev-vdW-DF2": [-14.5, -9.7, -6.3], "r²SCAN+rVV10": [-16.5, -11.3, -7.7], "optB88-vdW": [-15.1, -10.2, -6.7], "RPBE": [-16.4, -11.2, -7.6], "range": [2.0, 1.6, 1.4], "range_without_RPBE": [2.0, 1.6, 1.4]}}}, "in_rev-vdW-DF2": {"apart": {"HCO*": "C to 3 Ta; O to 2 Ta", "CH*": "C to 3 Ta", "O*": "O to 2 Ta"}, "along_the_path": {"before": {"eV_against_the_top_on_the_structures_mesh": -0.93, "parting_C1–O3_Å": 1.43, "bonded": "C to 2 Ta; O to 2 Ta"}, "top": {"eV_against_the_top_on_the_structures_mesh": 0.0, "parting_C1–O3_Å": 2.01, "bonded": "C to 3 Ta; O to 2 Ta"}, "after": {"eV_against_the_top_on_the_structures_mesh": -0.63, "parting_C1–O3_Å": 2.66, "bonded": "C to 2 Ta; O to 2 Ta"}}, "at_the_top": {"bonds_to_the_slab_Å": {"C1–Ta(s)": [2.1, 2.43, 2.55], "O3–Ta(s)": [1.99, 2.02]}, "own_bonds_Å": {"C1–H2": 1.1}, "bader_charge_e": -1.71, "bader_charges_e": {"C1": -0.76, "H2": 0.09, "O3": -1.04}, "work_function_eV": {"clean": 4.28, "with_it": 4.36}, "d_band_centre_of_the_bonded_atoms_when_clean_eV": 0.9, "largest_move_of_a_slab_atom_Å": 0.12, "wavenumbers_cm-1": "483i 204 328 449 509 558 591 849 3043", "structure_Å": "C1 0.00 0.00 0.53; H2 0.27 -0.11 1.58; O3 1.38 1.46 0.48; Ta(s) 1.88 0.39 -1.15; Ta(s) -1.60 0.32 -0.79; Ta(s) 0.60 -2.11 -0.51; Ta(s) 0.59 3.00 -0.51"}}, "run_times": ["a search for a fragment's poses with the learned potential PET-MAD (99 atoms): 122 s on 16 vCPUs (AMD EPYC).", "a search for a step's saddles with the learned potential PET-MAD (99 atoms): 562 s on 16 vCPUs (Intel Xeon).", "rev-vdW-DF2 search for a saddle and its ends in our DFT code, with the learned potential PET-MAD choosing the steps, 2 runs (99 atoms): 1,944 to 2,024 s each on 16 vCPUs (Intel Xeon).", "rev-vdW-DF2 relaxation of a slab in our DFT code (96 atoms): 72 s on 16 vCPUs (AMD EPYC).", "rev-vdW-DF2 single point on a slab in our DFT code, with a search for lower electronic states, 3 runs (96 to 99 atoms): 51 to 1,028 s each on 16 vCPUs (AMD EPYC, Intel Xeon).", "r²SCAN+rVV10 single point on a slab in our DFT code, with a search for lower electronic states, 2 runs (96 to 99 atoms): 319 to 514 s each on 16 vCPUs (AMD EPYC, Intel Xeon).", "optB88-vdW single point on a slab in our DFT code, with a search for lower electronic states, 2 runs (96 to 99 atoms): 78 to 223 s each on 16 vCPUs (AMD EPYC, Intel Xeon).", "RPBE single point on a slab in our DFT code, with a search for lower electronic states, 2 runs (96 to 99 atoms): 136 to 153 s each on 16 vCPUs (AMD EPYC, Intel Xeon).", "searches for saddles and their ends with a learned potential, and not DFT (99 atoms): 7 s on one shared H100.", "rev-vdW-DF2 force constants of an adsorbate by finite differences in our DFT code (99 atoms): 948 s on 16 vCPUs (Intel Xeon)."]}